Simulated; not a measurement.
{"formula": "MnCu3", "space_group": "I4/mmm", "property": "altermagnetism and spin splitting", "method": {"name": "r²SCAN", "program": "dft", "known_error": "Its classing of a given order agreed with a second analysis for all 137 antiferromagnets in our tests, so it is as sure as the calculated order and structure."}, "notes": ["The remaining notes are on the crystal's structure and ground state.", "r²SCAN can give a metal moments that are too large, or that the real one lacks, and can choose the wrong order."], "structure": {"cell": {"a": 3.67, "c": 14.676}, "sites": [["Mn", "4e", 0, 0, 0.1256], ["Cu", "4c", 0, 0.5, 0], ["Cu", "4d", 0, 0.5, 0.25], ["Cu", "4e", 0, 0, 0.3758]], "relaxed_in": "r²SCAN", "starting_structure": "a calculated one from the Alexandria database"}, "values": {"is_altermagnet": false, "largest_spin_moment_within_a_sphere_μB": 3.91}, "ground_state": {"method": "r²SCAN", "program": "dft", "energy_above_hull_meV_per_atom": 25, "magnetic_order": "antiferromagnetic"}, "notes_on_the_results": {"notes": ["In the calculated order, spins are parallel out to 3.67 Å, and opposed in all of the Mn–Mn pairs at 3.69 Å and in none at 4.48 Å. The real crystal's pattern can be another.", "It isn't an altermagnet, since a translation takes one spin's atoms to the other's, which makes the two spins' bands the same at every k-point. None of the orders that were searched is one."]}}